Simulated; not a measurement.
{"formula": "IrSn4", "space_group": "Ccce", "property": "orbital make-up of the electronic states", "method": {"name": "r²SCAN, with Löwdin's projections of the states", "program": "our DFT code", "known_error": "In our tests on 61 crystals, our DFT code and VASP agreed within 0.05 eV on a centre and 1 point on a share nine times in ten, but another choice of orbitals often changes a share by 10 to 60% of itself, and typically moves a centre by 0.1 eV, or by 0.3 for an early metal's d and 0.7 for a metal's p."}, "notes": ["Our DFT code projects the states on free atoms' orbitals, made orthogonal by Löwdin's method, and our own script averages over energy, so counts and shares are approximate.", "A shell's centre is the mean energy of the middle 80% of its filled states, over all its element's atoms, and its marks are the means around their 10% and 90% points. Its count includes its share of the bonds, so a formally empty shell has one too.", "Energies are from the Fermi level, and states are counted down to −12 eV, or −17 for Sn 5s and Sn 5p. A shell may have gaps between its marks, so its centre is a mean and needn't be a level. Weight in a distant band can pull a mark far out, and the centre too.", "Densities of states are of both spins, and are converged to about 5%, except beside narrow peaks and in dips. Those at the Fermi level are averaged over about 0.1 eV, so beside a steep edge they take in its tail.", "The rest of the states lies in shells that aren't named, such as most elements' outer s, or in no orbital, as between the atoms. Most metals' empty p shells aren't projected on, so their neighbours' counts and shares take in part of that weight.", "These states are calculated without spin–orbit coupling, which would split Ir 5d and Sn 5p.", "The remaining notes are on the crystal's structure and ground state.", "A real form can lie above another if it is made at high pressure or temperature. DFT can also misrank two forms, as r²SCAN puts rutile above anatase, and hcp Co above bcc.", "r²SCAN puts grey tin, the reference for Sn, about 0.1 eV per atom too far below white tin, the metal (against the real difference in Mehl et al., arXiv:2010.07168). So a metal's formation energy can be about 0.1 eV too high for each Sn atom, as our fit to measured intermetallics also finds, with a wide scatter. That changes its energy above the hull only where elemental Sn is a competing phase."], "caution": "The crystal's structure or ground state is in some doubt; see the notes after the results.", "values": {"filled_shells": {"Ir 5d": {"electrons_per_atom": 8.2, "centre_eV": -2.86, "lower_mark_eV": -5.2, "upper_mark_eV": -1.3}, "Sn 5s": {"electrons_per_atom": 1.5, "centre_eV": -7.07, "lower_mark_eV": -10.2, "upper_mark_eV": -2.2}, "Sn 5p": {"electrons_per_atom": 2.4, "centre_eV": -3.43, "lower_mark_eV": -8.4, "upper_mark_eV": -0.6}}, "states_at_the_fermi_level_per_eV_per_atom": 0.33, "mean_states_per_eV_per_atom_in_ranges_from_the_fermi_level": {"−1.5 to 0 eV": 0.58, "−0.3 to 0 eV": 0.37, "0 to 0.3 eV": 0.3, "0 to 1.5 eV": 0.32}, "shares_at_the_fermi_level_percent": {"Sn 5p": 70, "Sn 5s": 14, "Ir 5d": 11, "the rest": 5}, "states_at_the_fermi_level_per_eV_per_atom_of_its_element": {"Ir 5d": 0.19, "Sn 5s": 0.057, "Sn 5p": 0.29}}, "structure": {"origin_choice": 2, "cell": {"a": 6.328, "b": 11.552, "c": 6.341}, "sites": [["Ir", "4a", 0, 0.25, 0.25], ["Sn", "16i", 0.1761, 0.1228, 0.5748]], "relaxed_in": "r²SCAN", "starting_structure": "a calculated one from the Materials Project"}, "ground_state": {"method": "r²SCAN", "program": "our DFT code", "energy_above_hull_meV_per_atom": 31, "magnetic_order": "none"}, "notes_on_the_results": {"notes": ["Within 1.5 eV of the Fermi level the density of states, per eV and atom and averaged over about 0.1 eV, is highest (0.85) at −1.35 eV. Within 1.5 eV of the Fermi level it is lowest (0.21) at +0.35 eV.", "The remaining notes are on the crystal's structure and ground state.", "Another structure of this formula, one built by analogy with a form of RhSn₄, in space group P3_121, lies 18 meV per atom below the crystal."]}, "run_times": {"this_property": ["Our DFT code, r²SCAN single point with density of states (10 atoms, 294 k-points, 1,584-point k-mesh for the density of states): 20 s on 16 vCPUs (AMD EPYC)."]}}